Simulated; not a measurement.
{"formula": "EuCu2Si2", "space_group": "I4/mmm", "property": "Mössbauer parameters", "of": {"nucleus": "151Eu"}, "method": {"name": "r²SCAN", "program": "dft", "known_error": "In our tests its isomer shifts missed 26 measured ones by 1.3 mm/s on average, of a range of 14."}, "notes": ["The parameters are for atoms at rest. Velocities are for the γ ray of 21.54 keV. The coupling is eQVzz, for the ground level's tabulated quadrupole moment Q of +903 mb (Stone, IAEA, INDC(NDS)-0833, 2021).", "The isomer shift is against EuF₃, from the density at the nucleus by a straight line that is fitted to the measured shifts of 26 sites. It spreads the shifts of Eu(II) about half as widely again as they are measured. For Eu(III) it has held only in oxides and a fluoride. Beside Cl and Br, r²SCAN left that ion partly divalent, and its shift 4 mm/s too low. We haven't compared this nucleus's calculated couplings with measured ones.", "Spin–orbit coupling is left out, which can move the gradients at and beside Eu. In our tests it moved some heavy elements' by next to nothing, and Bi's in Bi₂Se₃ by over half.", "The gradients are those of the magnetic state, whose order, uneven filling of the orbitals or slight distortion can give a site a gradient or an asymmetry that the structure's symmetry forbids.", "In a metal, Eu that is really trivalent or of intermediate valence can come out too nearly divalent, with a shift that is several mm/s too low.", "The remaining notes are on the crystal's structure and ground state.", "r²SCAN puts Eu's filled 4f levels too high, which narrows the gap of a compound of divalent Eu or closes it, and its volume can be 5% too small. It also binds trivalent Eu too weakly, by about 0.6 eV for each Eu atom beyond its usual error, in our test against measurement.", "r²SCAN can choose the wrong magnetic order in a metal."], "values": {"sites": {"Eu": {"isomer_shift_mm_per_s": -7.0, "quadrupole_coupling_mm_per_s": 3.27, "Vzz_1e21_V_per_m2": 2.6, "asymmetry": 0.07, "Vzz_axis": "along c"}}}, "structure": {"cell": {"a": 4.083, "c": 9.853}, "sites": [["Eu", "2a", 0, 0, 0], ["Cu", "4d", 0, 0.5, 0.25], ["Si", "4e", 0, 0, 0.3782]], "relaxed_in": "r²SCAN", "starting_structure": "a calculated one from the Materials Project"}, "ground_state": {"method": "r²SCAN", "program": "dft", "energy_above_hull_meV_per_atom": 0, "magnetic_order": "antiferromagnetic"}, "notes_on_the_results": {"notes": ["No hyperfine field is given, since in our tests at Eu and Gd its contact part was 3 to 8 times the whole measured field."]}, "run_times": {"this_property": ["r²SCAN single point with electric field gradients, 2 runs (10 atoms, spin-polarised): 77 s (11×11×11 k-mesh) and 1.8 min (2,400 k-points) on 16 vCPUs (AMD EPYC)."]}}